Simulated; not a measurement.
{"material": "bilayer Al₂Se₅", "family": "van der Waals bilayers", "design": {"layer": "Al2Se5"}, "method": "The DFT code. r²SCAN+rVV10 with PAW at 500 eV (700 eV for the lattice) and 0.1 eV of Gaussian smearing, on two layers in about 14 Å or more of vacuum. The lattice and atoms are relaxed, and again with the layers pressed up to 1.2 Å closer, and the lower minimum is kept. Then one layer is moved in steps of 0.1 to 0.25 Å, and the planes of atoms are nudged. Band gaps are found on a k-mesh, where any spin–orbit shift is r²SCAN's, and any shift to HSE06 is interpolated from a mesh that may be coarser.", "check_against_measurements": {"summary": "Against the shear modes of few-layer graphene, hBN and 18 stacks of chalcogenides, measured by Raman scattering or pump and probe, the mean shear stiffness was 38% off in a change between two of them, and it met the check's bar only without Bi₂Te₃ (Zhao et al., 2014), which had been set aside beforehand. It was too low in every case, and by 26 to 62% in the tellurides, among them MnBi₂Te₄ (Bartram et al., 2022), the only magnet or ternary, and one crystal's softer direction was threefold off (Froehlicher et al., 2017). Against breathing modes the normal stiffness was too low in 17 of 20 crystals, and most of its error is from Bi₂Te₃ and MnBi₂Te₄, whose measurements others contradict. The gap was 0.15 Å wider on average than 26 bulk crystals' (Crystallography Open Database), or 0.08 Å without the four whose outermost atoms are pnictogens. The work of separation missed its bar, and at 0.19 J/m² off in a change did no better than predicting none.", "properties": {"shear stiffness": {"bar": "met", "least_change_taken_as_resolved": "40%"}, "normal stiffness": {"bar": "missed, with an error in a change of 76% on all 20 crystals, against a bar of 28%, and 104% for predicting no change", "least_change_taken_as_resolved": "80%"}, "gap between the layers": {"bar": "missed, with an error in a change of 0.33 Å, against a bar of 0.15, and 0.64 for predicting no change", "least_change_taken_as_resolved": "0.35 Å"}}, "failed": {"work of separation": "an error in a change of 0.19 J/m², against a bar of 0.10 and 0.19 for predicting no change"}}, "no_result": "The stack is not at a minimum: its energy falls as some of its planes move.", "run_times": ["r²SCAN+rVV10 relaxation of the lattice in the DFT code, 2 runs (14 atoms): 286 to 321 s each on 16 vCPUs (AMD EPYC).", "r²SCAN+rVV10 relaxation, 3 runs (7 to 14 atoms): 22 to 183 s each on 16 vCPUs (AMD EPYC, Intel Xeon).", "r²SCAN+rVV10 single points, 7 runs (14 atoms): 160 to 525 s each on 16 vCPUs (AMD EPYC, Intel Xeon)."]}